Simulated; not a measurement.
{"formula": "Cs2PbTa6Cl18", "space_group": "R-3", "property": "spin–orbit splittings at the band edges", "method": {"name": "r²SCAN with spin–orbit coupling", "program": "dft", "known_error": "In our tests on 11 semiconductors with no atom heavier than tellurium, r²SCAN's split-off energies were typically 5% under the measured ones (in Carrier and Wei, arXiv:cond-mat/0403409), while its gaps are usually too narrow, and its spin splittings have had only one test against measurement (Sakano et al., arXiv:1205.3005)."}, "notes": ["The bands, and so the gap, were made self-consistent with spin–orbit coupling, with no atom moved.", "The crystal has an inversion, which with time reversal keeps every level twofold, so no band's spins are split.", "Coordinates of k are in the reciprocal axes of the conventional cell.", "The remaining notes are on the crystal's structure and ground state.", "Without spin–orbit coupling, the gap in r²SCAN of a compound of Pb, Bi or Po can be far wider than the real one, as it is in PbTe and Bi₂Te₃.", "With spin–orbit coupling a gap in r²SCAN is usually too narrow, so it needn't be nearer the real one than the gap without."], "values": {"r²SCAN_gap_without_the_coupling_eV": 1.54, "r²SCAN_gap_with_the_coupling_eV": 1.36, "valence_top_at": "zone-boundary point k = (0, 0, 1.5)", "conduction_bottom_at": "Γ", "valence_spin_splitting_meV": 0, "valence_spin_splitting_coefficient_α_eV_Å": 0, "conduction_spin_splitting_meV": 0, "conduction_spin_splitting_coefficient_α_eV_Å": 0}, "structure": {"cell": {"a": 9.58, "c": 26.344}, "sites": [["Cs", "6c", 0, 0, 0.276], ["Pb", "3a", 0, 0, 0], ["Ta", "18f", 0.036, 0.1891, 0.5446], ["Cl", "18f", 0.0196, 0.2578, 0.936], ["Cl", "18f", 0.0426, 0.2263, 0.3932], ["Cl", "18f", 0.0637, 0.259, 0.1661]], "relaxed_in": "r²SCAN", "starting_structure": "a measured one from the Crystallography Open Database"}, "ground_state": {"method": "r²SCAN", "program": "dft", "energy_above_hull_meV_per_atom": 0, "magnetic_order": "none"}, "notes_on_the_results": {"notes": ["Without the coupling, neither edge is a threefold level that lies clear of the other bands, so no split-off energy is given."]}, "run_times": {"this_property": ["r²SCAN+SOC single point with band energies (27 atoms, 16 k-points, with a search for the band edges over many further k-points): 28 s on 16 vCPUs (AMD EPYC)."]}}